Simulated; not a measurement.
{"fragment": "Sc(Me-amd)Cp2", "formula": "ScC14H19N2", "covered_by": "C2H5*, 7 in the cell, or 3.4 a nm²", "abbreviations": {"Me-amd": "N,N'-dimethylacetamidinate, C4H9N2", "Cp": "cyclopentadienyl, C5H5"}, "face": "Al₃Sc(111)", "about": "Part of a network of reactions for the thermal atomic layer deposition of Al3Sc on itself. The slab was cut from the crystal at rev-vdW-DF2's lattice (a = 4.094 Å), and is 7.3 Å thick, with its lowest 50% of atoms held and Al and Sc outermost. In rev-vdW-DF2 it had the lowest surface energy of 9 endings of 5 low-index faces that aren't polar, each in its smallest cell, at chemical potentials midway between those of the film's equilibria with its two neighbouring solids. In rev-vdW-DF2's tests of this slab with Cl, CO and an adatom, a finer k-mesh than the energies' moved an energy of adsorption by up to 0.03 eV (2.3%), a wider cell (where the site was the same) by 0.04 eV (2.8%), and more held layers by 0.11 eV (7.6%), where the percentages are of those energies' mean size.", "method": "Plane-wave PAW DFT in our DFT code. rev-vdW-DF2 made the structures and vibrations, from starts that learned potentials proposed, and r²SCAN+rVV10, optB88-vdW and RPBE are single points on those structures. optB88-vdW is close kin to rev-vdW-DF2, so their agreement shows little. RPBE has no dispersion, so it binds large fragments too weakly, to the slab and to each other. A star marks what is adsorbed. Energies are electronic, with no zero-point energy unless they say so. PET-MAD ran with D3 dispersion. The slab is Al84Sc28, with its lowest 56 atoms held, in a cell of 2.03 nm² by 30 Å, with a dipole correction. Its k-mesh is 2×2 shifted for structures and 2×2 shifted for energies, which are extrapolated from a Gaussian smearing of 0.2 eV. Each energy had a search for lower electronic states. rev-vdW-DF2's also tested for a magnet, and the other methods have spin only where it found one. In a bond or a structure the slab's atoms are marked (s) and the layer's (l), and z is from the slab's highest atom under the layer alone. Atoms count as bonded within 1.22 times the sum of their covalent radii plus 0.1 Å, and hollows of different stacking aren't told apart. Wavenumbers are with the slab held still, so by the reduced mass the stretch of a bond to one of its atoms is too low, by up to about half where that atom is much the lighter. The layer is held still too, so the stretch of a heavy atom's bond to one of its light atoms can be several times too low. The layer's copies are spectators, and whatever the equation names is added to them. Every structure has that same count, which stay whole on the slab but are arranged anew, and its energy is taken against the layer alone, as its own search arranged it, which needn't be the lowest way. What is added can squeeze the spectators into the rest of a small cell, which can cost more than on a wide face at this coverage. Only a metal atom that is added, bare or in a complex, may bond to spectators, and not if one of its ligands is their like. Any other bond to one counts as another species, and so as another step. Whether such a layer would form, or last at a process's temperature, isn't tested here.", "the_layer_alone_in_rev-vdW-DF2": {"copies_by_their_bonds": {"C to 1 Al and 1 Sc; H to 1 Sc": 4, "C to 1 Al and 1 Sc; C to 1 Sc": 3}}, "known_errors": ["Against 9 binding energies of H, O and small molecules on Ru, Rh and Ir, derived from measurements, the mean absolute error was 0.33 eV (29% of the mean size) in rev-vdW-DF2, 0.49 (43%) in r²SCAN+rVV10, 0.33 (29%) in optB88-vdW and 0.29 (25%) in RPBE. In rev-vdW-DF2, all of them were too strong. RPBE's error is mostly that of NH₃ and two alkanes, which it binds too weakly or not at all. In rev-vdW-DF2, 7 differences between them of over 0.2 eV (0.61 on average) were 25% off, and 100% had the right sign. So rev-vdW-DF2 missed our pass mark (0.2 eV and 25%, with differences under 50% off and 85% right in sign). Trends between faces are barely tested. No measured case had a halogen, a precursor or a large ligand, or was on Mo or a compound.", "In all 26 whole reactions that were checked against tabulated enthalpies (of metal halides, carbonyls and RuO₄), all four methods put the way from the gaseous precursor to the film too far uphill, by a mean 1.6 to 1.9 eV a molecule (47% to 57% of the mean size). Their spread doesn't show this error, and how it's shared among the steps is unknown.", "That check is of clean faces. Among spectators only two values were checked, water's binding among O on Ru and CO's barrier to burning among O on Rh (with 0.44 of a layer, against the measured 0.5), and the mean absolute error was 0.18 eV (20% of the mean size) in rev-vdW-DF2, 0.33 (37%) in r²SCAN+rVV10, 0.18 (21%) in optB88-vdW and 0.27 (30%) in RPBE. These are too few for a pass.", "A lower arrangement may exist. A fragment that is no step's reactant has seldom had such a start.", "Of 161 random states and tops on covered faces, a search twice as long from another seed found one lower by over 0.1 eV for 29 (18%), by 1.12 eV at most, and only a higher one for 25. It found one for 1 of the 2 that had none.", "In 14 random cases with no spin in the narrower cells, VASP's r²SCAN+rVV10 gave the saddles' heights over their two ends within 0.008 eV of this program's on average (1.0% of their mean size), and 0.04 eV at worst."], "search": "The learned potential PET-MAD relaxed 56 starts, and then 32 changes to the lowest. The starts brought the free molecule down onto the layer or into a hole in it, or took its poses from the clean face, so a lower form may lie behind a barrier. One more had DFT's state on the clean face, held while the spectators settled. Another learned potential relaxed the lowest again. DFT relaxed 5 of the proposed structures.", "reaction": "Sc(Me-amd)Cp2(g) → Sc(Me-amd)Cp2*", "its_energy_eV": {"covered": {"rev-vdW-DF2": -0.82, "r²SCAN+rVV10": -0.84, "optB88-vdW": -1.08, "RPBE": 0.53, "range": "1.61 eV, 197% of their mean size (0.26 eV without RPBE)", "signs": "differ, but only by RPBE's"}, "clean": {"rev-vdW-DF2": -1.25, "r²SCAN+rVV10": -1.29, "optB88-vdW": -1.32, "RPBE": 0.13}}, "rise_from_the_clean_face_eV": {"rev-vdW-DF2": 0.44, "r²SCAN+rVV10": 0.45, "optB88-vdW": 0.24, "RPBE": 0.4, "range": "0.21 eV, 55% of their mean size (0.21 eV without RPBE)", "signs": "agree"}, "in_rev-vdW-DF2": {"bonded": "it lies clear of the slab", "bonded_on_the_clean_face": "C to 1 Sc (×5)", "bonds_to_the_slab_Å": "none, and the nearest contact is 3.21 Å", "own_bonds_Å": {"Sc1–N6": 2.17, "C2–N6": 1.44, "Sc1–C7": 2.6, "N6–C7": 1.33, "C7–C8": 1.51, "Sc1–N12": 2.2, "C7–N12": 1.34, "N12–C13": 1.45, "Sc1–C17": 2.51, "Sc1–C19": 2.51, "C17–C19": 1.42, "Sc1–C21": 2.5, "C19–C21": 1.42, "Sc1–C23": 2.51, "C21–C23": 1.42, "Sc1–C25": 2.51, "C17–C25": 1.42, "C23–C25": 1.42, "Sc1–C27": 2.51, "Sc1–C29": 2.51, "C27–C29": 1.42, "Sc1–C31": 2.5, "C29–C31": 1.42, "Sc1–C33": 2.49, "C31–C33": 1.42, "Sc1–C35": 2.5, "C27–C35": 1.42, "C33–C35": 1.42}, "bader_charge_e": -0.03, "bader_charges_e": {"Sc1": 1.79, "C2": 0.37, "N6": -1.2, "C7": 0.99, "C8": 0.0, "N12": -1.19, "C13": 0.37, "C17": -0.13, "C19": -0.15, "C21": -0.16, "C23": -0.14, "C25": -0.15, "C27": -0.12, "C29": -0.16, "C31": -0.13, "C33": -0.16, "C35": -0.13}, "work_function_eV": {"the_layer_alone": 3.45, "with_it": 3.53}, "wavenumbers_cm-1": "18 31 34 40 46 50 58 75 82 95 98 124 128 144 161 173 198 211 223 230 236 238 272 274 297 337 373 380 545 558 570 605 606 608 612 753 756 761 766 767 775 784 833 834 834 834 860 865 868 870 946 1001 1005 1006 1008 1011 1049 1050 1052 1054 1058 1079 1090 1109 1125 1127 1134 1200 1247 1249 1338 1355 1357 1360 1365 1376 1394 1413 1418 1426 1428 1431 1432 1435 1441 1445 1447 1464 1511 2852 2866 2897 2899 2933 2985 2989 2989 3040 3113 3115 3117 3119 3130 3131 3133 3140 3144 3149", "to_the_nearest_spectators_Å": ["H26–H(l) 2.29", "H5–H(l) 2.30", "N12–H(l) 2.56"], "structure_Å": "Sc1 0.00 0.00 6.04; C2 -2.86 -0.49 4.20; H3 -3.04 -0.28 3.12; H4 -2.70 -1.57 4.29; H5 -3.79 -0.24 4.74; N6 -1.71 0.21 4.71; C7 -1.67 1.54 4.78; C8 -2.82 2.40 4.34; H9 -2.55 3.46 4.26; H10 -3.21 2.07 3.36; H11 -3.65 2.32 5.06; N12 -0.56 2.02 5.35; C13 -0.41 3.41 5.69; H14 -0.46 4.07 4.80; H15 -1.18 3.77 6.41; H16 0.57 3.58 6.15; C17 1.23 -0.45 3.90; H18 0.79 -0.08 2.97; C19 2.13 0.24 4.74; H20 2.53 1.24 4.58; C21 2.42 -0.60 5.85; H22 3.08 -0.36 6.68; C23 1.70 -1.81 5.68; H24 1.71 -2.66 6.36; C25 0.96 -1.72 4.48; H26 0.30 -2.48 4.08; C27 -1.24 0.84 8.06; H28 -1.73 1.81 8.01; C29 0.09 0.59 8.48; H30 0.81 1.34 8.81; C31 0.33 -0.80 8.39; H32 1.26 -1.31 8.64; C33 -0.85 -1.42 7.90; H34 -0.99 -2.48 7.72; C35 -1.82 -0.40 7.70; H36 -2.84 -0.55 7.34; H(l) -1.31 -4.09 3.80; H(l) -5.90 -0.23 3.82; H(l) 0.97 2.64 3.40"}, "notes": ["Sc(Me-amd)Cp2* is bound differently on the clean face (C to 1 Sc (×5)), so the two faces' values are of unlike states."], "run_times": ["a search for a fragment's layers with the learned potential PET-MAD (287 atoms): 15,660 s on 16 vCPUs (Intel Xeon).", "anneals by molecular dynamics, and relaxations with a learned potential, and not DFT (161 atoms): 42 s on one shared H100.", "relaxations with a learned potential, and not DFT, 2 runs (161 to 197 atoms): 2 s each on one shared H100.", "rev-vdW-DF2 relaxation of a slab in our DFT code, 9 runs (161 to 197 atoms): 114 to 1,147 s each on 16 vCPUs (AMD EPYC, Intel Xeon).", "rev-vdW-DF2 single point on a slab in our DFT code, with a search for lower electronic states, 4 runs (161 to 197 atoms): 54 to 582 s each on 16 vCPUs (AMD EPYC, Intel Xeon).", "a search for a fragment's poses with the learned potential PET-MAD (148 atoms): 2,035 s on 16 vCPUs (AMD EPYC).", "a search for a fragment's poses among spectators with the learned potential PET-MAD (197 atoms): 1,471 s on 16 vCPUs (AMD EPYC).", "a search for spectators' places around a held fragment with the learned potential PET-MAD (197 atoms): 343 s on 16 vCPUs (Intel Xeon).", "r²SCAN+rVV10 single point on a slab in our DFT code, with a search for lower electronic states, 2 runs (161 to 197 atoms): 143 to 163 s each on 16 vCPUs (AMD EPYC).", "optB88-vdW single point on a slab in our DFT code, with a search for lower electronic states, 2 runs (161 to 197 atoms): 73 to 243 s each on 16 vCPUs (AMD EPYC, Intel Xeon).", "RPBE single point on a slab in our DFT code, with a search for lower electronic states, 2 runs (161 to 197 atoms): 43 to 104 s each on 16 vCPUs (AMD EPYC, Intel Xeon).", "rev-vdW-DF2 force constants of an adsorbate by finite differences in our DFT code, 6 runs (197 atoms): 938 to 3,755 s each on 16 vCPUs (AMD EPYC, Intel Xeon)."]}